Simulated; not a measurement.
{"formula": "Zn3Fe4Mo6O24", "space_group": "P-1", "property": "effective masses", "method": {"name": "r²SCAN+U without spin–orbit coupling or phonons, as the bare bands' conductivity masses, averaged over each edge's carriers at 300 K", "program": "The DFT code and BoltzTraP2 26.3.1"}, "notes": ["A carrier's mass is the harmonic mean over directions.", "The distance to the next band is the least at one k-point, among the states within 0.1 eV of the edge.", "A density-of-states mass is that of one band with both spins which would hold as many carriers.", "The moments are held in their order, which a real crystal may have lost at 300 K. Another order, even of nearly the same energy, can halve or double a heavy mass.", "These masses can depend strongly on the U, and with the same U two codes differed by a quarter in one of our tests. Real carriers in such a crystal may hop as small polarons, which are left out.", "Coordinates of k are in the reciprocal axes of the conventional cell.", "The remaining notes are on the crystal's structure and ground state.", "The gap in r²SCAN+U may be too narrow, but a U on Mo or W can also open a gap in a crystal that is really a metal.", "r²SCAN+U can choose the wrong magnetic order, or give one to a crystal that really has none."], "caution": "Some of these results are doubtful; see the notes after them.", "structure": {"cell": {"a": 7.084, "b": 8.053, "c": 9.981, "alpha": 102.99, "beta": 104.14, "gamma": 103.19}, "sites": [["Zn", "1a", 0, 0, 0], ["Zn", "2i", 0.2814, 0.7815, 0.2753], ["Fe", "2i", 0.0539, 0.7249, 0.5056], ["Fe", "2i", 0.3764, 0.4473, 0.1084], ["Mo", "2i", 0.1032, 0.5907, 0.8299], ["Mo", "2i", 0.2258, 0.1727, 0.7803], ["Mo", "2i", 0.4026, 0.2271, 0.3929], ["O", "2i", 0.0118, 0.2554, 0.6965], ["O", "2i", 0.0752, 0.5768, 0.6462], ["O", "2i", 0.1315, 0.8124, 0.9185], ["O", "2i", 0.1276, 0.5268, 0.1462], ["O", "2i", 0.1691, 0.9589, 0.6593], ["O", "2i", 0.206, 0.1933, 0.969], ["O", "2i", 0.2373, 0.2696, 0.4903], ["O", "2i", 0.2799, 0.0167, 0.2545], ["O", "2i", 0.3246, 0.5294, 0.9097], ["O", "2i", 0.3631, 0.769, 0.4814], ["O", "2i", 0.4438, 0.3859, 0.3011], ["O", "2i", 0.4953, 0.2751, 0.7959]], "relaxed_in": "r²SCAN+U (U = 2.5 eV on Fe and 2.7 eV on Mo)", "starting_structure": "a calculated one from the Materials Project"}, "values": {"electron_mass_mₑ": 6.4, "electron_masses_by_direction_mₑ": {"at 18° from [011]": 5.4, "at 17° from the normal to the bc plane": 7.0, "at 17° from [1−11]": 7.2}, "electron_density_of_states_mass_mₑ": 6.2, "effective_density_of_conduction_states_at_300_K_per_cm3": 3.9e+20, "conduction_bottom_at": "near k = (0.16, 0.24, 0.02)", "distance_to_the_next_conduction_band_of_its_spin_eV": 0.0, "distance_to_the_conduction_bottom_of_the_other_spin_eV": 0.03, "hole_mass_mₑ": 4.9, "hole_masses_by_direction_mₑ": {"at 17° from [111]": 2.3, "at 20° from [1−11]": 8.9, "at 18° from [11−1]": 17}, "hole_density_of_states_mass_mₑ": 3.2, "effective_density_of_valence_states_at_300_K_per_cm3": 1.4e+20, "valence_top_at": "zone-boundary point k = (−0.5, 0.5, 0.5)", "distance_to_the_next_valence_band_of_its_spin_eV": 0.07, "distance_to_the_valence_top_of_the_other_spin_eV": 1.74}, "ground_state": {"method": "r²SCAN+U", "program": "dft", "energy_above_hull_meV_per_atom": 87, "magnetic_order": "ferrimagnetic", "kind_of_order_is_decided_in_this_method": false}, "notes_on_the_results": {"notes": ["The remaining notes are on the crystal's structure and ground state.", "Started from a learned potential's guess instead, DFT relaxes the crystal into another form, with space group P-1 and 13.06 Å³ per atom, which is 13 meV per atom lower, and which the energy above the hull doesn't count.", "The magnetic order is undecided, since the lowest states are too close to rank with confidence.", "The gap depends on the order: in r²SCAN+U and on the same k-points, another state, with opposed spins and no net moment, has a gap that is 0.05 eV wider."], "on_the_method": {"known_error": "We have no test on magnets or on bands as narrow as its electrons' and holes', whose masses depend strongly on the functional and the U, and whose real carriers often hop as small polarons."}}, "run_times": {"this_property": ["r²SCAN+U single point with band energies, 9 runs (37 atoms, 96 k-points, spin-polarised): from 54 s (bands at 1 k-point) to 3.2 min (bands at 160 k-points) on 16 vCPUs (AMD EPYC), summing to 19 min.", "BoltzTraP2, band interpolation and Boltzmann transport (37 atoms, 14 bands, 393 irreducible k-points): 7 s on 4 vCPUs (AMD EPYC).", "Together these used 5.2 vCPU-hours."]}}